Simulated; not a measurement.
{"material": "amorphous Al₅₆Si₄₄ oxynitride with 44% N", "nominal_atomic_percent": {"Al": 23.24, "N": 25.74, "O": 32.76, "Si": 18.26}, "how_its_cells_were_made": "The learned potential PET-MAD-S 1.6 cooled 6 melts of about 100 atoms (starting temperature 3600 to 4200 K) at 80 to 91 K/ps, with its pressure corrected to DFT's, to 45% of their starting temperature, and then to 300 K in a few ps. VASP, in r²SCAN+rVV10 without spin, then relaxed each glass's atoms and volume at 0 K. Springs kept the hot anions from pairing. So fast a quench leaves more disorder than a real glass has, and the composition may really crystallise or unmix.", "cell": "Number 6 of 6. One cell's values scatter about the glass's.", "atoms_in_the_cell": {"Al": 24, "N": 26, "O": 33, "Si": 18}, "structure": {"method": "A learned potential's quench, last relaxed in r²SCAN+rVV10 by our DFT code.", "cubic_cell_side_angstrom": 10.469, "positions_angstrom": {"Al": [[1.17, 8.07, 8.4], [0.53, 3.09, 4.03], [0.98, 10.46, 1.22], [3.66, 8.45, 5.03], [7.27, 4.84, 4.81], [10.37, 7.68, 0.59], [6.69, 10.34, 5.98], [9.5, 3.46, 6.92], [5.19, 3.0, 6.15], [2.97, 7.93, 0.15], [0.72, 2.95, 0.61], [5.35, 9.84, 9.39], [7.4, 1.55, 8.16], [0.55, 8.31, 3.3], [4.36, 10.36, 1.39], [8.59, 3.49, 9.44], [2.69, 1.99, 2.71], [0.38, 4.99, 9.5], [8.42, 9.55, 2.11], [0.93, 7.09, 5.55], [3.74, 5.26, 5.17], [7.83, 2.06, 4.63], [1.77, 5.49, 2.04], [2.92, 5.01, 9.55]], "N": [[1.09, 9.98, 8.39], [9.91, 7.3, 4.46], [5.4, 4.39, 4.81], [5.35, 5.02, 2.08], [1.7, 4.4, 8.32], [6.16, 2.91, 7.74], [7.23, 6.63, 5.64], [0.41, 6.8, 2.11], [2.91, 8.84, 6.81], [7.51, 8.48, 3.37], [6.82, 10.31, 7.83], [4.65, 4.48, 9.76], [5.8, 1.43, 5.33], [8.27, 0.28, 5.07], [4.65, 7.6, 3.5], [2.88, 7.11, 8.93], [5.35, 10.22, 2.9], [9.29, 4.89, 8.12], [0.02, 6.87, 9.47], [10.27, 9.97, 2.84], [0.43, 1.24, 10.46], [8.02, 7.61, 8.07], [9.32, 2.03, 8.1], [8.25, 5.69, 3.45], [1.75, 4.57, 0.45], [4.39, 2.33, 3.13]], "O": [[3.21, 6.64, 1.34], [1.94, 8.05, 4.4], [5.56, 9.11, 5.26], [7.06, 4.5, 9.92], [8.21, 3.52, 5.7], [9.79, 3.92, 0.11], [9.65, 2.0, 3.99], [8.99, 8.56, 0.87], [0.47, 4.74, 3.44], [4.28, 9.01, 0.32], [7.63, 1.95, 9.91], [3.11, 5.39, 3.41], [2.68, 0.48, 1.77], [3.41, 3.77, 6.25], [6.05, 5.55, 7.65], [0.15, 7.31, 7.09], [6.17, 2.9, 1.24], [5.43, 0.75, 0.23], [0.56, 3.45, 5.96], [7.1, 3.16, 3.47], [1.42, 8.77, 0.64], [2.54, 1.15, 6.81], [1.86, 5.59, 5.75], [5.4, 7.94, 7.83], [3.38, 0.04, 4.58], [3.91, 0.02, 8.67], [4.03, 6.77, 6.09], [6.77, 9.04, 10.03], [9.16, 9.95, 9.1], [2.01, 2.11, 4.39], [1.16, 2.66, 2.28], [7.75, 0.67, 1.75], [0.65, 0.09, 5.29]], "Si": [[9.41, 6.61, 8.14], [5.92, 4.3, 8.62], [7.78, 9.18, 8.8], [10.3, 0.65, 8.96], [4.85, 0.91, 4.02], [2.63, 10.28, 7.77], [3.82, 7.59, 7.53], [9.87, 5.96, 3.25], [5.74, 4.33, 0.58], [5.88, 8.77, 3.62], [8.13, 7.21, 4.32], [6.8, 1.47, 0.76], [1.85, 4.22, 6.71], [5.54, 3.62, 3.23], [2.1, 0.79, 5.32], [4.27, 6.28, 2.56], [6.67, 6.98, 7.2], [9.78, 0.35, 4.33]]}}, "density": {"method": "The volume that VASP's r²SCAN+rVV10 gave after the learned potential's quench.", "known_error": "It was 4% from the measured density (root mean square) in 45 oxide glasses and dense films.", "g_per_cm3": 2.96}, "thermal_conductivity": {"method": "Calculated by the harmonic theory of Allen and Feldman, in r²SCAN+rVV10 without spin, by our plane-wave PAW DFT code. That relaxed the cell's atoms again at its volume, to 0.003 eV/Å, and found its force constants by perturbation theory, at 500 eV and Γ. They were interpolated to 4×4×4 wavevectors, with the long-ranged forces of the Born charges. A mode's diffusivity sums its couplings to the others by the heat flux, and we gave that sum's delta function a Gaussian's standard deviation of 1.6 meV, which is four spacings of the lower half of the modes. The modes have Bose–Einstein statistics, and the structure is frozen at every temperature. Anharmonicity, the long free paths of sound waves, any electrons' heat and a film's interfaces are left out.", "known_error": "It usually reads low, and it failed its check on films. For about 55 bulk oxide glasses at room temperature, it gave a median 0.8 of the measured value, and 0.65 to 1.1 for eight in ten. About a quarter of those were measured as diffusivities, which we multiplied by our own heat capacities. For 19 oxide and nitride films the median was 0.8 too, but that range was 0.5 to 1.6, and it predicted the changes between one laboratory's films no better than assuming none. In–Zn and In–Ga–Zn oxides read 0.45 to 0.75, and no oxide of Hf or Zr could be checked. Other temperatures are nearly unchecked, and the cold values can be much lower still, as Si₃N₄'s was at 100 K.", "cautions": ["Some of these results are doubtful; see the notes after them."], "at_300_k_w_per_m_k": 1.37, "along_x_y_and_z_at_300_k_w_per_m_k": [1.47, 1.28, 1.36], "by_temperature_w_per_m_k": {"100 K": 0.534, "150 K": 0.84, "200 K": 1.07, "250 K": 1.24, "300 K": 1.37, "400 K": 1.54, "500 K": 1.64, "600 K": 1.7}, "notes_on_the_results": {"cautions": ["In this cell, halving or doubling the Gaussian changes the value at 100 K by 14%."]}}, "dielectric_response": {"method": "Perturbation theory in r²SCAN+rVV10 by our DFT code, on a shifted 2×2×2 mesh, with the ions' part from the harmonic modes at Γ. One soft mode can dominate that part in a cell.", "known_error": "These weren't themselves checked against measurements. In 356 oxide cells both constants were a median 2% above those of a method in VASP, whose static constant erred by about 25% against measured oxides. That one was 1.6 to 1.8 times too high for five of nine films with much La or Zr, and only 0.4 to 0.6 of the four highest measured constants, those of Nb₂O₅, SrTa₂O₆, LaLuO₃ and a bismuth borate.", "electronic_dielectric_constant": 3.29, "static_dielectric_constant": 8.35, "mean_born_charges_e": {"Al": 2.76, "N": -2.25, "O": -1.94, "Si": 3.15}}, "run_times": ["r²SCAN+rVV10 relaxation, perturbation theory with a field and Allen–Feldman sums in our DFT code (101 atoms): 326 s on 16 vCPUs (AMD EPYC)."]}